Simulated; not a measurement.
{"formula": "Tl2NiCl5", "space_group": "P4/mmm", "property": "band gap", "method": {"name": "HSE06, without phonons or spin–orbit coupling, but for the values that name the coupling", "program": "dft", "known_error": "In our tests on 44 magnetic insulators of 3d metals, HSE06 missed the measured gap, mostly an edge of absorption, by 0.7 eV on average, and was usually too wide."}, "notes": ["Whether the gap is direct is judged in the zone of the magnetic cell, which is twice as large as the crystal's primitive cell and folds its bands.", "HSE06 can hold up moments and open a false gap in a compound that is really a metal, as many with one d electron or a mixed valence are.", "That is with the moments along c, and is only an estimate, since a magnet's band edges may be other states in the two methods.", "The remaining notes are on the crystal's structure and ground state.", "r²SCAN+U+rVV10 can choose the wrong magnetic order, or give one to a crystal that really has none."], "values": {"band_gap_eV": 1.11, "gap_type": "direct", "least_direct_gap_eV": 1.11, "band_gap_with_spin_orbit_eV": 1.08, "sizes_of_the_largest_moments_within_atomic_spheres_μB": {"Ni": 1.01}}, "structure": {"cell": {"a": 6.647, "c": 4.855}, "sites": [["Tl", "2e", 0, 0.5, 0.5], ["Ni", "1a", 0, 0, 0], ["Cl", "1b", 0, 0, 0.5], ["Cl", "4j", 0.2392, 0.2392, 0]], "relaxed_in": "r²SCAN+U+rVV10 (U = 2.4 eV on Ni)", "starting_structure": "a calculated one from the Alexandria database"}, "ground_state": {"method": "r²SCAN+U+rVV10", "program": "dft", "energy_above_hull_meV_per_atom": 153, "band_gap_eV": 0.3, "band_gap_with_spin_orbit_eV": 0.27, "magnetic_order": "antiferromagnetic"}, "notes_on_the_results": {"notes": ["The gap with spin–orbit coupling is HSE06's, less the 0.03 eV that the coupling takes from the gap in r²SCAN+U+rVV10 on this structure.", "The coupling changes the ground state's gap by at most a third, and on average narrows its direct gaps by under a third of the least one, so the bands are taken not to be inverted by it."]}, "run_times": {"this_property": ["HSE06 single point with band energies, 2 runs (16 atoms, 36 k-points, bands at 5 k-points, spin-polarised): 58 to 85 s each on 16 vCPUs (Intel Xeon)."]}}